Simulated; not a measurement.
{"formula": "Cs2H2SiP4O14", "space_group": "P-1", "property": "orbital make-up of the electronic states", "method": {"name": "r²SCAN, with Löwdin's projections of the states", "program": "our DFT code", "known_error": "In our tests on 61 crystals, our DFT code and VASP agreed within 0.05 eV on a centre and 1 point on a share nine times in ten, but another choice of orbitals often changes a share by 10 to 60% of itself, and typically moves a centre by 0.1 eV, or by 0.3 for an early metal's d and 0.7 for a metal's p."}, "notes": ["Our DFT code projects the states on free atoms' orbitals, made orthogonal by Löwdin's method, and our own script averages over energy, so counts and shares are approximate.", "A shell's centre is the mean energy of the middle 80% of its filled states, over all its element's atoms, and its marks are the means around their 10% and 90% points. Its count includes its share of the bonds, so a formally empty shell has one too.", "Energies are from the valence-band top, and states are counted down to −12 eV, or −17 for Cs 5p. A shell may have gaps between its marks, so its centre is a mean and needn't be a level. Weight in a distant band can pull a mark far out, and the centre too.", "The shares of the highest filled and the lowest empty state are means over any states that are degenerate with them. Those within 0.3 eV can differ, since a flatter band nearby can outweigh that state.", "The empty d shell of Cs isn't projected on, so the other atoms' shares take in part of that weight.", "These states are calculated without spin–orbit coupling, which would split Cs 5p.", "The remaining notes are on the crystal's structure and ground state.", "The gap in r²SCAN is typically 20 to 30% too narrow, by our tests."], "caution": "Some of these results are doubtful; see the notes after them.", "structure": {"cell": {"a": 9.153, "b": 9.254, "c": 9.542, "alpha": 94.78, "beta": 111.03, "gamma": 112.84}, "sites": [["Cs", "2i", 0.2876, 0.2595, 0.4631], ["Cs", "2i", 0.3072, 0.6716, 0.7814], ["H", "2i", 0.0221, 0.753, 0.3706], ["H", "2i", 0.4229, 0.0674, 0.8131], ["Si", "1a", 0, 0, 0], ["Si", "1c", 0, 0.5, 0], ["P", "2i", 0.1909, 0.1223, 0.8007], ["P", "2i", 0.2061, 0.6525, 0.3527], ["P", "2i", 0.2562, 0.8588, 0.1422], ["P", "2i", 0.2601, 0.3557, 0.0635], ["O", "2i", 0.0673, 0.1464, 0.6644], ["O", "2i", 0.0823, 0.6828, 0.4153], ["O", "2i", 0.0973, 0.517, 0.201], ["O", "2i", 0.1051, 0.9942, 0.8757], ["O", "2i", 0.1395, 0.4238, 0.9664], ["O", "2i", 0.1397, 0.9408, 0.1403], ["O", "2i", 0.1501, 0.2029, 0.1003], ["O", "2i", 0.1548, 0.6963, 0.0195], ["O", "2i", 0.3041, 0.8161, 0.3082], ["O", "2i", 0.3121, 0.0781, 0.7482], ["O", "2i", 0.3154, 0.2869, 0.9375], ["O", "2i", 0.3347, 0.6205, 0.4749], ["O", "2i", 0.4224, 0.4698, 0.1988], ["O", "2i", 0.4225, 0.964, 0.1335]], "relaxed_in": "r²SCAN", "starting_structure": "a measured one from the Crystallography Open Database"}, "values": {"filled_shells": {"Cs 5p": {"electrons_per_atom": 6.0, "centre_eV": -5.62, "lower_mark_eV": -5.9, "upper_mark_eV": -4.6}, "H 1s": {"electrons_per_atom": 0.4, "centre_eV": -8.2, "lower_mark_eV": -10.2, "upper_mark_eV": -4.7}, "Si 3p": {"electrons_per_atom": 1.0, "centre_eV": -7.08, "lower_mark_eV": -9.3, "upper_mark_eV": -3.7}, "P 3p": {"electrons_per_atom": 1.1, "centre_eV": -5.7, "lower_mark_eV": -9.2, "upper_mark_eV": -2.0}, "O 2p": {"electrons_per_atom": 5.0, "centre_eV": -3.11, "lower_mark_eV": -7.9, "upper_mark_eV": -0.7}}, "shares_within_0.3_eV_of_the_valence_band_top_percent": {"O 2p": 97, "P 3p": 1, "the rest": 2}, "shares_within_0.3_eV_of_the_conduction_band_bottom_percent": {"O 2p": 3, "H 1s": 3, "P 3p": 1, "the rest": 94}, "shares_of_the_highest_filled_state_percent": {"O 2p": 98, "the rest": 1}, "shares_of_the_lowest_empty_state_percent": {"H 1s": 2, "O 2p": 1, "P 3p": 1, "the rest": 96}}, "ground_state": {"method": "r²SCAN", "program": "our DFT code", "energy_above_hull_meV_per_atom": 0, "magnetic_order": "none"}, "notes_on_the_results": {"notes": ["What a shell has below the lowest energy that is counted, as in the 2s bands of N, O and F, is left out, so its count can be short. That limit may run through a band here, so the marks and centres of H 1s may depend on it.", "The highest energy at which Cs 5p holds most of the states is −5.31 eV, with no empty range between that and the next filled states.", "The rest of the states lies in shells that aren't named, such as most elements' outer s, or in no orbital, as between the atoms. At the conduction-band bottom it is so large that the named shells are a poor description. Most metals' empty p shells aren't projected on, so their neighbours' counts and shares take in part of that weight."]}, "run_times": {"this_property": ["Our DFT code, r²SCAN single point with density of states (46 atoms, 36 k-points, 392-point k-mesh for the density of states): 3.8 min on 16 vCPUs (AMD EPYC)."]}}